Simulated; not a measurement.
{"film": "fluorosilicate glass (SiOF) with 7% F", "gas": "NH₃", "bond": "Si–O", "reaction": "Si–O + NH₃ → Si–NH₂ + H–O", "method": "Plane-wave PAW DFT in VASP 6.6.1, at Γ, in fixed periodic cells with one molecule and no spin. The learned potential PET-MAD, with D3(BJ), proposed paths from each bond's roomiest sides, chose the bonds that DFT repeats, and chose the optimiser's steps. r²SCAN+rVV10 converged every minimum and saddle on its own forces at 400 eV, and relaxed down both sides of each saddle. Vibrations, and the energies that an outcome or a doubt quotes, are also at those settings. The other energies are single points at those structures, at 600 eV and with harder PAW datasets for most non-metals, in r²SCAN+rVV10, r²SCAN, rev-vdW-DF2 and PBE0-D3(BJ), of which the last three may prefer other structures. The top and the products were also tried as a triplet and with opposed spins, in r²SCAN+rVV10.", "cells": "The film is modelled by 5 periodic cells, with no surface, which were chosen from 12 for a low energy and a wide gap. Each was built from chosen groups, with no dangling bond, by Wooten, Winer and Weaire's bond switching on our own rough springs, at a chosen 2.1 g/cm³, so its chemistry is assumed, and a deposited film has more defects. The learned potential PET-MAD-S 1.6 then relaxed each, with or without a brief anneal, and kept whichever of 50 or more local disturbances lowered it, and r²SCAN+rVV10 relaxed it to zero stress. This record uses 3 of them, with their atoms relaxed again in VASP.", "atoms_in_a_cell": {"Si": 36, "F": 8, "O": 68}, "check_against_measurements": "These reactions missed our check against the literature, which is thin, and covers only H₂O and H₂ at Si–O, Ge–O, Si–Si and Si–N. With zero-point energies, r²SCAN+rVV10's lowest energies of reaction were 0.5 to 1.6 eV under four measured enthalpies, in silica, a sodium silicate and amorphous silicon, with one sign right. That mean error of 1.1 eV, or 530% of their size, misses both our first mark of 35% and the looser 0.3 eV that replaced it. Looking afterwards, we found each measured value between our lowest and typical ones, so these quickly made cells' most strained bonds are probably weaker than those that such measurements see. Only two of three measured orders were right, as H₂ came out harder to free from silicon than from its nitride. Two barriers met their mark of 25% on average, which says little: H₂'s release from silicon was 36% too high, and SiO₂'s typical barrier for H₂O matched a value that a model only extrapolates from the growth of cracks.", "known_errors": "In 14 such reactions of small molecules, all four functionals put the top too low against CCSD(T), by 0.16 to 0.23 eV on average (12 to 18%). So their agreement doesn't bound the error, and a rate may be 10³ to 10⁴ times too high at 25 °C, though tunnelling would raise the true one. Their energies of reaction were 0.03 to 0.05 eV off (4 to 8%). At 26 bonds in films, none of them a sulphide or selenide, our second DFT code agreed in r²SCAN+rVV10 to about 0.01 eV (1 to 2%). So did a 2×2×2 mesh, but for In₂O₃ and silicon's Si–Si, where it was 0.05 to 0.08 eV higher (3 to 13%). The search can miss the molecule's lowest pose near a bond, which leaves a barrier too low. The rest is by the learned potential. In a cell twice as wide, tops moved by 0.05 eV on average (3%) and products by 0.08 eV (13%), mostly down. The choice of random bonds leaves a typical value unsure by about 0.2 eV (11% of a top, and 27% of an energy of reaction), and a lowest value depends on these cells' few most strained bonds. In eight cases of silicon's compounds with no metal, a search with twice the effort moved no lowest or median top or energy of reaction by over 0.07 eV (7% of their mean size).", "definitions": "The molecule H–Y splits across one of the film's bonds M–X, to give M–Y and X–H. Here M is Si, X is O, and Y is the molecule's N. Energies over the free gas include the strain of making room in a cell of fixed volume, which a surface would spare, and which can outweigh the bonds' own energies in a dense film or for a large molecule. The molecule reacts alone, inside the film. A second molecule, a surface, a charge or a radical can lower the barrier greatly. Other reactions, as where H goes to an atom that isn't bonded to M, weren't searched, and may be easier or end lower. These products too may lie lower once they have moved further apart. The top is the path's highest saddle, and the barrier counts from the lowest minimum found before it, which is usually the intact molecule near the bond or bound to M. Its way through the film to that minimum isn't included, and may be the slower step. The potential also proposed other forms of the molecule and of the products near the path's two ends, and the ways between those and the path weren't followed. The energy of reaction is that of the products' lowest form found. Where the film relaxed lower once the gas was taken away, energies count from that. Rates are for one bond, by harmonic transition-state theory, with no tunnelling or back reaction. Only the molecule, M, X and X's own H vibrate, none more softly than 60 cm⁻¹. A prefactor goes with the barrier as given, and so holds the zero-point term. The rate at 1 bar is the rate once there times the chance that a molecule is there, in equilibrium with an ideal gas, and free energies have each gas at 1 bar. The film needn't last at these temperatures.", "search": "The cells have 408 such bonds. The potential searched 24 at random, and 24 more whose tops or products were their cell's lowest in a quicker look at the rest. At the random ones it found a saddle at 24. Those counts aren't DFT's. At each bond with a barrier the potential then tried eight more poses of the intact molecule, and any in which the film had moved far or settled was passed over. DFT relaxed the lowest if it looked likely to add at least 0.08 eV and a tenth to the barrier, beyond any lasting change of the film at the path's start. ", "summary_eV": {"the lowest top over the free gas": {"r²SCAN+rVV10": 0.39, "r²SCAN": 0.61, "rev-vdW-DF2": 0.28, "PBE0-D3(BJ)": 0.39}, "the barrier at the bond with the lowest top": {"r²SCAN+rVV10": 0.86, "r²SCAN": 0.84, "rev-vdW-DF2": 0.72, "PBE0-D3(BJ)": 0.81}, "the lowest energy of reaction": {"r²SCAN+rVV10": -0.07, "r²SCAN": 0.15, "rev-vdW-DF2": -0.09, "PBE0-D3(BJ)": -0.05}, "a typical top over the free gas": {"r²SCAN+rVV10": 1.47, "r²SCAN": 1.71, "rev-vdW-DF2": 1.41, "PBE0-D3(BJ)": 1.52, "note": "It's over 3 bonds."}, "a typical barrier": {"r²SCAN+rVV10": 1.86, "r²SCAN": 1.88, "rev-vdW-DF2": 1.74, "PBE0-D3(BJ)": 1.85, "note": "It's over 3 bonds."}, "a typical energy of reaction": {"r²SCAN+rVV10": 0.76, "r²SCAN": 1.0, "rev-vdW-DF2": 0.79, "PBE0-D3(BJ)": 0.79, "note": "It's over 3 bonds."}}, "methods_agree_on": {"the sign of the lowest energy of reaction": false, "the sign of a typical energy of reaction": true, "the order of the bonds' tops": false, "the order of their energies of reaction": true}, "bonds": [{"cell": 1, "atoms_M_and_X": [15, 82], "chosen_for": "being typical", "outcome": "The path has one saddle. The barrier counts from another minimum of the molecule's, which lies 0.24 eV under the path's start.", "over_the_free_gas_and_the_bare_film_eV": {"before the top": {"r²SCAN+rVV10": -0.41, "r²SCAN": -0.17, "rev-vdW-DF2": -0.32, "PBE0-D3(BJ)": -0.33}, "top": {"r²SCAN+rVV10": 1.46, "r²SCAN": 1.71, "rev-vdW-DF2": 1.4, "PBE0-D3(BJ)": 1.51}, "products": {"r²SCAN+rVV10": 0.73, "r²SCAN": 0.96, "rev-vdW-DF2": 0.72, "PBE0-D3(BJ)": 0.75}}, "barrier_eV": {"r²SCAN+rVV10": 1.87, "r²SCAN": 1.88, "rev-vdW-DF2": 1.72, "PBE0-D3(BJ)": 1.84}, "r²SCAN+rVV10": {"zero-point_energies_to_add_eV": {"before the top": 0.07, "top": 0.07, "products": 0.1}, "top's_imaginary_wavenumber_with_the_rest_of_the_film_held_per_cm": 200, "bare_film": {"M's_neighbours_Å": "O 1.60, O 1.61, O 1.61, O 1.62", "X's_neighbours_Å": "Si 1.62, Si 1.62", "angles_at_X_from_M_degrees": [150], "distances_Å": {"M–X": 1.62}, "Bader_charges": {"M": 3.28, "X": -1.64}, "gap_at_Γ_eV": {"r²SCAN+rVV10": 6.45, "PBE0-D3(BJ)": 8.47}}, "before the top": {"distances_Å": {"M–X": 1.62, "M–Y": 3.59, "Y–H": 1.02, "X–H": 4.3}, "Bader_charges": {"M": 3.28, "X": -1.64, "Y": -1.19, "H": 0.39}, "Y's_neighbours_Å": "H 1.02, H 1.02, H 1.02", "gap_at_Γ_eV": {"r²SCAN+rVV10": 4.75, "PBE0-D3(BJ)": 6.64}}, "top": {"distances_Å": {"M–X": 2.52, "M–Y": 1.84, "Y–H": 1.1, "X–H": 1.46}, "Bader_charges": {"M": 3.23, "X": -1.53, "Y": -1.54, "H": 0.57}, "gap_at_Γ_eV": {"r²SCAN+rVV10": 5.19, "PBE0-D3(BJ)": 7.13}}, "products": {"distances_Å": {"M–X": 3.26, "M–Y": 1.72, "Y–H": 1.65, "X–H": 1.0}, "Bader_charges": {"M": 3.24, "X": -1.5, "Y": -1.65, "H": 0.66}, "Y's_neighbours_Å": "H 1.01, H 1.02, Si 1.72", "gap_at_Γ_eV": {"r²SCAN+rVV10": 5.59, "PBE0-D3(BJ)": 7.5}}, "atoms_about_M_at_the_top_Å": "Si(M) 0.00 0.00 0.00; O -0.45 -0.21 1.53; O -0.66 -1.27 -0.75; O -0.61 1.44 -0.41; N(Y) 1.53 0.08 -1.02; H(H) 2.21 0.26 -0.18; H 1.73 -0.82 -1.46; H 1.51 0.82 -1.72; O(X) 2.17 0.17 1.28; O 1.40 2.92 -1.24; O 1.99 -2.72 -1.30; Si 3.06 -0.98 1.89; O 3.57 -2.02 0.70; O 2.27 -1.92 2.98; O 4.43 -0.44 2.58", "rates": {"25 °C": {"log10_prefactor_per_s": 11.5, "log10_rate_once_there_per_s": -20.2, "log10_rate_at_1_bar_per_s": -21.2, "its_range_over_the_methods": [-25.3, -20.1], "free_energy_of_reaction_eV": 1.29}, "400 °C": {"log10_prefactor_per_s": 11.0, "log10_rate_once_there_per_s": -3.0, "log10_rate_at_1_bar_per_s": -7.0, "its_range_over_the_methods": [-8.9, -6.5], "free_energy_of_reaction_eV": 1.93}, "900 °C": {"log10_prefactor_per_s": 10.8, "log10_rate_once_there_per_s": 2.8, "log10_rate_at_1_bar_per_s": -2.0, "its_range_over_the_methods": [-3.1, -1.8], "free_energy_of_reaction_eV": 2.73}}}}, {"cell": 1, "atoms_M_and_X": [30, 66], "chosen_for": "being typical", "outcome": "The path has one saddle. The barrier counts from another minimum of the molecule's, which lies 0.19 eV under the path's start. The molecule rests on another atom than M, and the barrier includes its move from there, where it may split more easily.", "over_the_free_gas_and_the_bare_film_eV": {"before the top": {"r²SCAN+rVV10": -0.31, "r²SCAN": -0.08, "rev-vdW-DF2": -0.26, "PBE0-D3(BJ)": -0.26}, "top": {"r²SCAN+rVV10": 1.48, "r²SCAN": 1.73, "rev-vdW-DF2": 1.37, "PBE0-D3(BJ)": 1.55}, "products": {"r²SCAN+rVV10": 0.83, "r²SCAN": 1.07, "rev-vdW-DF2": 0.83, "PBE0-D3(BJ)": 0.88}}, "barrier_eV": {"r²SCAN+rVV10": 1.8, "r²SCAN": 1.81, "rev-vdW-DF2": 1.63, "PBE0-D3(BJ)": 1.8}, "r²SCAN+rVV10": {"zero-point_energies_to_add_eV": {"before the top": 0.16, "top": 0.05, "products": 0.08}, "top's_imaginary_wavenumber_with_the_rest_of_the_film_held_per_cm": 116, "bare_film": {"M's_neighbours_Å": "O 1.61, O 1.61, O 1.61, O 1.62", "X's_neighbours_Å": "Si 1.62, Si 1.62", "angles_at_X_from_M_degrees": [142], "distances_Å": {"M–X": 1.62}, "Bader_charges": {"M": 3.28, "X": -1.63}, "gap_at_Γ_eV": {"r²SCAN+rVV10": 6.45, "PBE0-D3(BJ)": 8.47}}, "before the top": {"distances_Å": {"M–X": 1.62, "M–Y": 4.04, "Y–H": 1.02, "X–H": 4.74}, "Bader_charges": {"M": 3.28, "X": -1.63, "Y": -1.29, "H": 0.44}, "Y's_neighbours_Å": "H 1.02, H 1.02, H 1.02, Si 2.03", "other_bonds_changed": {"made": {"Si–N(Y)": 1}}, "gap_at_Γ_eV": {"r²SCAN+rVV10": 5.92, "PBE0-D3(BJ)": 7.91}}, "top": {"distances_Å": {"M–X": 2.46, "M–Y": 1.81, "Y–H": 1.11, "X–H": 1.41}, "Bader_charges": {"M": 3.23, "X": -1.54, "Y": -1.53, "H": 0.59}, "gap_at_Γ_eV": {"r²SCAN+rVV10": 5.17, "PBE0-D3(BJ)": 7.14}}, "products": {"distances_Å": {"M–X": 3.31, "M–Y": 1.71, "Y–H": 1.67, "X–H": 0.99}, "Bader_charges": {"M": 3.23, "X": -1.52, "Y": -1.64, "H": 0.68}, "Y's_neighbours_Å": "H 1.02, H 1.02, Si 1.71", "gap_at_Γ_eV": {"r²SCAN+rVV10": 5.65, "PBE0-D3(BJ)": 7.55}}, "atoms_about_M_at_the_top_Å": "Si(M) 0.00 0.00 0.00; O 0.30 -1.17 -1.06; O -1.57 0.30 0.21; O 0.42 -0.51 1.50; N(Y) 1.36 1.17 -0.24; H(H) 0.84 1.81 -0.98; H 2.19 0.73 -0.65; H 1.68 1.66 0.60; O(X) -0.41 1.79 -1.63; O 1.70 1.51 2.71; Si -1.52 2.84 -2.02; F 2.36 0.97 -3.03; O -3.05 2.37 -1.69; F 4.32 1.48 -0.24; O 2.91 3.61 -0.12; O -1.44 4.26 -1.22; O -1.42 3.11 -3.64", "rates": {"25 °C": {"log10_prefactor_per_s": 14.5, "log10_rate_once_there_per_s": -15.9, "log10_rate_at_1_bar_per_s": -20.9, "its_range_over_the_methods": [-25.1, -19.1], "free_energy_of_reaction_eV": 1.37}, "400 °C": {"log10_prefactor_per_s": 13.6, "log10_rate_once_there_per_s": 0.1, "log10_rate_at_1_bar_per_s": -6.7, "its_range_over_the_methods": [-8.5, -5.9], "free_energy_of_reaction_eV": 1.98}, "900 °C": {"log10_prefactor_per_s": 13.3, "log10_rate_once_there_per_s": 5.6, "log10_rate_at_1_bar_per_s": -1.7, "its_range_over_the_methods": [-2.7, -1.2], "free_energy_of_reaction_eV": 2.74}}}}, {"cell": 2, "atoms_M_and_X": [23, 90], "chosen_for": "being typical", "outcome": "The path has one saddle. The barrier counts from another minimum of the molecule's, which lies 0.15 eV under the path's start.", "over_the_free_gas_and_the_bare_film_eV": {"before the top": {"r²SCAN+rVV10": -0.47, "r²SCAN": -0.24, "rev-vdW-DF2": -0.41, "PBE0-D3(BJ)": -0.4}, "top": {"r²SCAN+rVV10": 1.45, "r²SCAN": 1.7, "rev-vdW-DF2": 1.46, "PBE0-D3(BJ)": 1.5}, "products": {"r²SCAN+rVV10": 0.71, "r²SCAN": 0.96, "rev-vdW-DF2": 0.81, "PBE0-D3(BJ)": 0.72}}, "barrier_eV": {"r²SCAN+rVV10": 1.91, "r²SCAN": 1.94, "rev-vdW-DF2": 1.87, "PBE0-D3(BJ)": 1.9}, "r²SCAN+rVV10": {"zero-point_energies_to_add_eV": {"before the top": 0.06, "top": 0.09, "products": 0.08}, "top's_imaginary_wavenumber_with_the_rest_of_the_film_held_per_cm": 159, "bare_film": {"M's_neighbours_Å": "O 1.61, O 1.62, O 1.62, O 1.63", "X's_neighbours_Å": "Si 1.61, Si 1.62", "angles_at_X_from_M_degrees": [141], "distances_Å": {"M–X": 1.62}, "Bader_charges": {"M": 3.27, "X": -1.62}, "gap_at_Γ_eV": {"r²SCAN+rVV10": 6.42, "PBE0-D3(BJ)": 8.45}}, "before the top": {"distances_Å": {"M–X": 1.62, "M–Y": 3.18, "Y–H": 1.02, "X–H": 3.02}, "Bader_charges": {"M": 3.27, "X": -1.63, "Y": -1.2, "H": 0.4}, "Y's_neighbours_Å": "H 1.02, H 1.02, H 1.02", "gap_at_Γ_eV": {"r²SCAN+rVV10": 4.62, "PBE0-D3(BJ)": 6.53}}, "top": {"distances_Å": {"M–X": 2.59, "M–Y": 1.83, "Y–H": 1.07, "X–H": 1.6}, "Bader_charges": {"M": 3.22, "X": -1.54, "Y": -1.53, "H": 0.56}, "gap_at_Γ_eV": {"r²SCAN+rVV10": 5.03, "PBE0-D3(BJ)": 6.97}}, "products": {"distances_Å": {"M–X": 3.36, "M–Y": 1.72, "Y–H": 1.71, "X–H": 1.0}, "Bader_charges": {"M": 3.22, "X": -1.49, "Y": -1.62, "H": 0.64}, "Y's_neighbours_Å": "H 1.02, H 1.02, Si 1.72", "gap_at_Γ_eV": {"r²SCAN+rVV10": 5.65, "PBE0-D3(BJ)": 7.55}}, "atoms_about_M_at_the_top_Å": "Si(M) 0.00 0.00 0.00; O 1.18 0.74 0.82; O -0.17 0.54 -1.51; O 0.51 -1.55 -0.04; N(Y) -1.69 -0.35 0.61; H(H) -2.09 0.65 0.57; H -1.70 -0.62 1.61; H -2.17 -1.09 0.10; O(X) -1.35 2.03 0.87; Si 2.54 1.43 0.27; Si -0.06 -2.91 -0.68; F -1.64 -2.95 -0.45; O -0.72 0.99 3.25; Si -1.61 2.13 2.41; O -3.85 2.18 -1.11; O -3.18 1.79 2.82; O -1.24 3.56 3.07", "rates": {"25 °C": {"log10_prefactor_per_s": 10.8, "log10_rate_once_there_per_s": -21.6, "log10_rate_at_1_bar_per_s": -21.6, "its_range_over_the_methods": [-25.1, -21.3], "free_energy_of_reaction_eV": 1.24}, "400 °C": {"log10_prefactor_per_s": 10.6, "log10_rate_once_there_per_s": -3.7, "log10_rate_at_1_bar_per_s": -6.7, "its_range_over_the_methods": [-8.6, -6.7], "free_energy_of_reaction_eV": 1.84}, "900 °C": {"log10_prefactor_per_s": 10.5, "log10_rate_once_there_per_s": 2.3, "log10_rate_at_1_bar_per_s": -1.7, "its_range_over_the_methods": [-2.8, -1.7], "free_energy_of_reaction_eV": 2.6}}}}, {"cell": 3, "atoms_M_and_X": [32, 84], "chosen_for": "a low top", "outcome": "The path has one saddle. The barrier counts from another minimum of the molecule's, which lies 0.20 eV under the path's start. That minimum was found close by in another search, which may not be among these runs. The molecule rests on another atom than M, and the barrier includes its move from there, where it may split more easily. The products' lowest form is 0.05 eV under the path's own end.", "over_the_free_gas_and_the_bare_film_eV": {"before the top": {"r²SCAN+rVV10": -0.61, "r²SCAN": -0.39, "rev-vdW-DF2": -0.53, "PBE0-D3(BJ)": -0.57}, "top": {"r²SCAN+rVV10": 0.64, "r²SCAN": 0.89, "rev-vdW-DF2": 0.62, "PBE0-D3(BJ)": 0.71}, "products": {"r²SCAN+rVV10": 0.12, "r²SCAN": 0.37, "rev-vdW-DF2": 0.18, "PBE0-D3(BJ)": 0.18}}, "barrier_eV": {"r²SCAN+rVV10": 1.25, "r²SCAN": 1.28, "rev-vdW-DF2": 1.15, "PBE0-D3(BJ)": 1.28}, "r²SCAN+rVV10": {"zero-point_energies_to_add_eV": {"before the top": 0.16, "top": 0.05, "products": 0.07}, "top's_imaginary_wavenumber_with_the_rest_of_the_film_held_per_cm": 235, "bare_film": {"M's_neighbours_Å": "F 1.59, O 1.61, O 1.62, O 1.62", "X's_neighbours_Å": "Si 1.61, Si 1.62", "angles_at_X_from_M_degrees": [135], "distances_Å": {"M–X": 1.61}, "Bader_charges": {"M": 3.27, "X": -1.63}, "gap_at_Γ_eV": {"r²SCAN+rVV10": 6.39, "PBE0-D3(BJ)": 8.41}}, "before the top": {"distances_Å": {"M–X": 1.6, "M–Y": 4.02, "Y–H": 1.02, "X–H": 2.56}, "Bader_charges": {"M": 3.27, "X": -1.63, "Y": -1.32, "H": 0.47}, "Y's_neighbours_Å": "H 1.02, H 1.02, H 1.02, Si 2.01", "other_bonds_changed": {"made": {"Si–N(Y)": 1}}, "gap_at_Γ_eV": {"r²SCAN+rVV10": 6.24, "PBE0-D3(BJ)": 8.24}}, "top": {"distances_Å": {"M–X": 2.5, "M–Y": 1.8, "Y–H": 1.13, "X–H": 1.44}, "Bader_charges": {"M": 3.23, "X": -1.53, "Y": -1.56, "H": 0.57}, "gap_at_Γ_eV": {"r²SCAN+rVV10": 5.44, "PBE0-D3(BJ)": 7.41}}, "products": {"distances_Å": {"M–X": 2.82, "M–Y": 1.67, "Y–H": 3.01, "X–H": 0.97}, "Bader_charges": {"M": 3.24, "X": -1.47, "Y": -1.65, "H": 0.67}, "Y's_neighbours_Å": "H 1.01, H 1.01, Si 1.67", "gap_at_Γ_eV": {"r²SCAN+rVV10": 5.01, "PBE0-D3(BJ)": 6.91}}, "atoms_about_M_at_the_top_Å": "Si(M) 0.00 0.00 0.00; F 0.60 -0.01 1.46; O -1.14 1.11 -0.19; O 1.26 0.35 -0.95; N(Y) -0.46 -1.64 -0.59; H(H) -1.33 -1.73 0.12; H -0.76 -1.68 -1.57; H 0.24 -2.37 -0.45; O(X) -1.95 -1.01 1.20; Si 2.36 1.54 -0.84; Si -2.77 1.11 -0.13; Si -1.54 -1.55 2.63; O -3.36 -0.12 -1.01; O -0.43 -2.72 2.48; F -0.98 -0.39 3.57; O -3.46 1.34 1.28; O -2.76 -2.22 3.47", "rates": {"25 °C": {"log10_prefactor_per_s": 14.5, "log10_rate_once_there_per_s": -6.8, "log10_rate_at_1_bar_per_s": -7.0, "its_range_over_the_methods": [-10.9, -6.4], "free_energy_of_reaction_eV": 0.64}, "400 °C": {"log10_prefactor_per_s": 13.4, "log10_rate_once_there_per_s": 4.0, "log10_rate_at_1_bar_per_s": -0.5, "its_range_over_the_methods": [-2.4, -0.4], "free_energy_of_reaction_eV": 1.21}, "900 °C": {"log10_prefactor_per_s": 13.1, "log10_rate_once_there_per_s": 7.7, "log10_rate_at_1_bar_per_s": 1.7, "its_range_over_the_methods": [0.7, 1.8], "free_energy_of_reaction_eV": 1.91}}}}, {"cell": 3, "atoms_M_and_X": [36, 62], "chosen_for": "a low top and low products", "outcome": "The path has one saddle. The barrier counts from another minimum of the molecule's, which lies 0.05 eV under the path's start. The molecule rests on another atom than M, and the barrier includes its move from there, where it may split more easily.", "over_the_free_gas_and_the_bare_film_eV": {"before the top": {"r²SCAN+rVV10": -0.47, "r²SCAN": -0.23, "rev-vdW-DF2": -0.44, "PBE0-D3(BJ)": -0.42}, "top": {"r²SCAN+rVV10": 0.39, "r²SCAN": 0.61, "rev-vdW-DF2": 0.28, "PBE0-D3(BJ)": 0.39}, "products": {"r²SCAN+rVV10": -0.07, "r²SCAN": 0.15, "rev-vdW-DF2": -0.09, "PBE0-D3(BJ)": -0.05}}, "barrier_eV": {"r²SCAN+rVV10": 0.86, "r²SCAN": 0.84, "rev-vdW-DF2": 0.72, "PBE0-D3(BJ)": 0.81}, "r²SCAN+rVV10": {"zero-point_energies_to_add_eV": {"before the top": 0.15, "top": 0.08, "products": 0.09}, "top's_imaginary_wavenumber_with_the_rest_of_the_film_held_per_cm": 64, "bare_film": {"M's_neighbours_Å": "O 1.62, O 1.63, O 1.63, O 1.63", "X's_neighbours_Å": "Si 1.63, Si 1.64", "angles_at_X_from_M_degrees": [123], "distances_Å": {"M–X": 1.63}, "Bader_charges": {"M": 3.26, "X": -1.63}, "gap_at_Γ_eV": {"r²SCAN+rVV10": 6.39, "PBE0-D3(BJ)": 8.41}}, "before the top": {"distances_Å": {"M–X": 1.63, "M–Y": 4.18, "Y–H": 1.02, "X–H": 2.43}, "Bader_charges": {"M": 3.25, "X": -1.64, "Y": -1.26, "H": 0.45}, "Y's_neighbours_Å": "H 1.02, H 1.02, H 1.02, Si 2.09", "other_bonds_changed": {"made": {"Si–N(Y)": 1}}, "gap_at_Γ_eV": {"r²SCAN+rVV10": 5.91, "PBE0-D3(BJ)": 7.93}}, "top": {"distances_Å": {"M–X": 2.53, "M–Y": 1.82, "Y–H": 1.09, "X–H": 1.51}, "Bader_charges": {"M": 3.22, "X": -1.56, "Y": -1.53, "H": 0.58}, "gap_at_Γ_eV": {"r²SCAN+rVV10": 5.22, "PBE0-D3(BJ)": 7.19}}, "products": {"distances_Å": {"M–X": 3.21, "M–Y": 1.72, "Y–H": 1.7, "X–H": 1.0}, "Bader_charges": {"M": 3.23, "X": -1.5, "Y": -1.62, "H": 0.65}, "Y's_neighbours_Å": "H 1.02, H 1.02, Si 1.72", "gap_at_Γ_eV": {"r²SCAN+rVV10": 5.64, "PBE0-D3(BJ)": 7.56}}, "atoms_about_M_at_the_top_Å": "Si(M) 0.00 0.00 0.00; O 0.62 -1.32 -0.68; O -0.19 1.22 -1.04; O 1.08 0.39 1.16; N(Y) -1.45 -0.02 1.10; H(H) -2.12 -0.55 0.43; H -1.77 0.94 1.31; H -1.31 -0.50 2.00; O(X) -2.04 -1.14 -0.96; Si 0.30 -2.60 -1.62; O -2.19 0.82 -2.73; Si -2.84 -0.58 -2.20; O -0.32 -2.28 -3.06; O -0.61 -3.71 -0.88; O -2.86 -1.59 -3.47; O -4.41 -0.28 -1.89", "rates": {"25 °C": {"log10_prefactor_per_s": 13.8, "log10_rate_once_there_per_s": -0.7, "log10_rate_at_1_bar_per_s": -3.0, "its_range_over_the_methods": [-6.7, -1.1], "free_energy_of_reaction_eV": 0.47}, "400 °C": {"log10_prefactor_per_s": 13.1, "log10_rate_once_there_per_s": 6.7, "log10_rate_at_1_bar_per_s": 1.2, "its_range_over_the_methods": [-0.5, 2.0], "free_energy_of_reaction_eV": 1.09}, "900 °C": {"log10_prefactor_per_s": 12.9, "log10_rate_once_there_per_s": 9.2, "log10_rate_at_1_bar_per_s": 2.7, "its_range_over_the_methods": [1.8, 3.2], "free_energy_of_reaction_eV": 1.87}}}}], "run_times": ["r²SCAN+rVV10 relaxation of the film alone, in VASP, 3 runs (112 atoms): 302 to 528 s each on 16 vCPUs (AMD EPYC).", "a search for the reaction's paths with the learned potential PET-MAD and D3(BJ), 3 runs (116 atoms): 4,575 to 5,524 s each on 8 vCPUs (AMD EPYC).", "r²SCAN+rVV10 search for the saddle and its two sides, in VASP, with the learned potential PET-MAD choosing the steps, 5 runs (116 atoms): 1,151 to 2,344 s each on 16 vCPUs (AMD EPYC).", "r²SCAN+rVV10 relaxation of the products, in VASP, with the learned potential PET-MAD choosing the steps, 5 runs (116 atoms): 197 to 269 s each on 16 vCPUs (AMD EPYC, Intel Xeon).", "r²SCAN+rVV10 relaxation of the film once the gas is taken out, in VASP, with the learned potential PET-MAD choosing the steps, 5 runs (112 atoms): 286 to 585 s each on 16 vCPUs (AMD EPYC).", "a search for the molecule's other poses with the learned potential PET-MAD and D3(BJ), 5 runs (116 atoms): 98 to 187 s each on 4 vCPUs (AMD EPYC).", "single points in r²SCAN+rVV10, then rev-vdW-DF2, then r²SCAN, then PBE0-D3(BJ), in VASP, 19 runs (4 to 116 atoms): 165 to 3,626 s each on 16 vCPUs (AMD EPYC, Intel Xeon).", "r²SCAN+rVV10 vibrations of the reacting atoms, by finite differences, in VASP, 20 runs (112 to 116 atoms): 534 to 2,447 s each on 16 vCPUs (AMD EPYC, Intel Xeon).", "r²SCAN+rVV10 single points with no spin, opposed spins and as a triplet, in VASP, 10 runs (116 atoms): 702 to 2,114 s each on 16 vCPUs (AMD EPYC, Intel Xeon).", "r²SCAN+rVV10 relaxation and vibrations of the free gas, in VASP (4 atoms): 650 s on 16 vCPUs (Intel Xeon)."]}